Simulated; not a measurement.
{"formula": "Zr4SnTe5", "space_group": "C2/m", "property": "plasma frequency and Fermi velocity", "method": {"name": "r²SCAN+rVV10", "program": "The DFT code and BoltzTraP2 26.3.1", "known_error": "In our tests on 28 metals, its plasma frequencies missed the measured ones by 13% in the median and were mostly too high, most of all in the magnets Fe and FeSn, at 1.7 and 2.6 times the measured."}, "notes": ["BoltzTraP2 interpolated the bands from 614 irreducible k-points. The sums over the Fermi surface are at 300 K, without spin–orbit coupling. The plasma frequency is Drude's, unscreened. All electrons are taken to have one mean free path λ, which isn't calculated. Correlations that make electrons heavier are left out."], "structure": {"cell": {"a": 17.654, "b": 4.024, "c": 8.269, "beta": 101.68}, "sites": [["Zr", "4i", 0.1663, 0, 0.076], ["Zr", "4i", 0.497, 0, 0.7549], ["Sn", "2a", 0, 0, 0], ["Te", "2c", 0, 0, 0.5], ["Te", "4i", 0.3325, 0, 0.1856], ["Te", "4i", 0.3315, 0, 0.668]], "relaxed_in": "r²SCAN+rVV10", "starting_structure": "a calculated one from the Alexandria database"}, "values": {"plasma_frequency_eV": 2.88, "rms_fermi_velocity_1e5_m_per_s": 4.55, "resistivity_times_mean_free_path_1e-16_ohm_m2": 28.8, "lowest_plasma_frequency_eV": 1.75, "highest_plasma_frequency_eV": 3.58, "resistivity_times_mean_free_path_along_best_axis_1e-16_ohm_m2": 20.7, "resistivity_times_mean_free_path_along_worst_axis_1e-16_ohm_m2": 66.3}, "ground_state": {"method": "r²SCAN+rVV10", "program": "dft", "energy_above_hull_meV_per_atom": 99, "magnetic_order": "none"}, "notes_on_the_results": {"notes": ["The plasma frequency is 3.58 eV at 2° from a, 3.01 along b and 1.75 at 2° from the normal to the ab plane, with a root mean square of 2.88. On their own k-mesh, these sums have 0.44 states per eV and atom at the Fermi level.", "The resistivity times λ is 20.7 × 10⁻¹⁶ Ω m² at 2° from a, 24.6 along b and 66.3 at 2° from the normal to the ab plane, with a harmonic mean of 28.8."]}, "run_times": {"this_property": ["r²SCAN+rVV10 single point with band energies, 5 runs (10 atoms, 160 k-points): from 18 s (bands at 82 k-points) to 85 s (bands at 614 k-points) on 16 vCPUs, summing to 3.2 min.", "BoltzTraP2, band interpolation and Boltzmann transport, 3 runs (10 atoms, 8 bands): from 2 s (82 irreducible k-points) to 5 s (614 irreducible k-points) on 4 vCPUs (AMD EPYC), summing to 9 s.", "Together these used 52 vCPU-minutes."]}}